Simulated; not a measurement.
{"formula": "IrP3", "space_group": "Im-3", "property": "doping limits", "method": {"name": "r²SCAN supercells of the charged native defects, at one k-point, corrected for their size, and set against HSE06's band edges", "program": "VASP 6.6.1, with our DFT code for the band edges and the permittivity, and pydefect 0.10.1 for the correction", "known_error": "Where two crystals' limits differed by 0.75 eV or more, the one with the lower value had reached the higher measured carrier density in 26 of 26 p-type pairs, mostly against three oxides, and 36 of 47 n-type ones, and in wide gaps the limits can be too hopeful by 0.7 eV or more."}, "notes": ["A limit is the Fermi level at which the first of these native defects costs nothing, and says nothing of whether a dopant dissolves or is shallow."], "caution": "The crystal's structure or ground state is in some doubt; see the notes after the results.", "structure": {"cell": {"a": 8.043}, "sites": [["Ir", "8c", 0.25, 0.25, 0.25], ["P", "24g", 0, 0.1392, 0.3542]], "relaxed_in": "r²SCAN", "starting_structure": "a calculated one from the Materials Project"}, "values": {"host_band_gap_eV": 0.72, "p_type_limit_above_valence_band_eV": -2.14, "n_type_limit_below_conduction_band_eV": -0.61, "growth_for_these_limits": "the best for each doping"}, "ground_state": {"method": "r²SCAN", "program": "our DFT code", "energy_above_hull_meV_per_atom": 0, "magnetic_order": "none"}, "notes_on_the_results": {"notes": ["The limits are from vacancies of Ir and P; the vacancy of a whole P₄ group; interstitial Ir and P; the antisites Ir on P and P on Ir. Net charges are in brackets, with any spin. The elements' usual charges are no guide here, so each is taken with its electrons paired at growing charges of both signs, up to one that is too great for it, and beyond 4 only as far as its ions' full charges lead. Unpaired electrons are tried where one of those states has a level for them. A listed state needn't be the defect's stable one anywhere in the gap, and at a high charge may include carriers that the host traps beside it. A defect that rebuilds its bonds in a way that wasn't calculated may cost less, which would make a limit too hopeful. No group was calculated as an interstitial. The supercell has 64 atoms, and its images lie 11.4 Å apart. There, at one mean-value k-point, away from Γ, VASP relaxed 83 defect structures with PBEsol, and then, with r²SCAN, each defect's best at each charge that it held. A relaxation stops, often at its first step in the second functional, once it is predicted to gain under 4 meV more in the first or 8 meV in the second, and that gain is counted. One that runs out of steps may have up to 50 meV left. The size correction (after Kumagai and Oba) uses a static permittivity of 15.9.", "Aligned by the mean electrostatic potential, HSE06's valence-band top lies 0.25 eV below r²SCAN's, and its conduction-band bottom 0.16 eV above r²SCAN's, whose gap is 0.31 eV with the supercell's settings. These values leave out spin–orbit coupling, which widens the ground state's gap by 0.06 eV. The chemical potentials are bounded by the crystal's competing phases, calculated in our DFT code with r²SCAN at 0 K. Any lower form of its own formula is ignored.", "p-type limit: −2.14 eV, counted from the valence-band top into the gap, and so inside the band. Only with the Fermi level there would P on Ir (2+) cost nothing. This is in the growth that favours p-type doping most, with chemical potentials, counted from the elements at 0 K, of −1.49 eV for Ir and −0.50 eV for P, in equilibrium with solid IrP₂ from the Materials Project.", "In that growth, with the Fermi level at the valence-band top, the formation energies, in the order in which the donors would pin it, are 4.28 eV for P on Ir (2+), 6.61 eV for interstitial P (3+), 7.03 eV for interstitial Ir (3+), 5.32 eV for interstitial P (2+, spin 1/2), 5.93 eV for interstitial Ir (2+, spin 1/2), 3.64 eV for interstitial P (+), 3.86 eV for P on Ir (+, spin 1/2), 4.10 eV for the P vacancy (+), 5.22 eV for interstitial Ir (+) and 6.46 eV for the Ir vacancy (+, spin 1). Where a defect costs more at a greater charge, by these energies it never takes that charge with the Fermi level in the gap. P on Ir (2+) has 6 P at 2.43 Å, where Ir had 6 P at 2.35 Å.", "n-type limit: −0.61 eV, counted from the conduction-band bottom into the gap, and so inside the band. Only with the Fermi level there would interstitial P (3−) cost nothing. This is in the same growth.", "In that growth, with the Fermi level at the conduction-band bottom, the formation energies, in the order in which the acceptors would pin it, are 1.82 eV for interstitial P (3−), 3.01 eV for the P vacancy (4−, spin 1/2), 2.54 eV for the Ir vacancy (3−), 2.63 eV for the P vacancy (3−), 4.01 eV for Ir on P (4−), 2.32 eV for interstitial P (2−, spin 1/2), 5.87 eV for the P₄ vacancy (5−, spin 1/2), 3.52 eV for Ir on P (3−, spin 1/2), 3.59 eV for interstitial Ir (3−), 2.53 eV for the P vacancy (2−, spin 1/2), 5.57 eV for the P₄ vacancy (4−), 3.19 eV for Ir on P (2−, spin 1), 3.35 eV for the Ir vacancy (2−, spin 1/2), 3.91 eV for interstitial Ir (2−, spin 1/2), 6.18 eV for the P₄ vacancy (3−, spin 1/2), 2.21 eV for interstitial P (−), 2.74 eV for the P vacancy (−), 3.30 eV for Ir on P (−, spin 1/2), 6.70 eV for the P₄ vacancy (2−, spin 1), 4.40 eV for the Ir vacancy (−), 4.54 eV for interstitial Ir (−) and 7.49 eV for the P₄ vacancy (−, spin 3/2). Where a defect costs more at a greater charge, by these energies it never takes that charge with the Fermi level in the gap. Interstitial P (3−) has 12 P at 2.94 to 3.05 Å and 8 Ir at 3.47 to 3.55 Å.", "The Ir vacancy (3+), the Ir vacancy (2+), the P vacancy (3+), the P vacancy (2+), the P₄ vacancy (2+), the P₄ vacancy (+), Ir on P (2+), Ir on P (+), P on Ir (4+) and P on Ir (3+) are left out, since each doesn't hold that charge here, and takes electrons from the valence band or from distant atoms. P on Ir (2−) and P on Ir (−) are left out, since each doesn't hold that charge here, and gives electrons to the conduction band or to distant atoms. Whether a defect holds a charge was tested only in PBEsol or r²SCAN, so a state that is left out might be held with the Fermi level between r²SCAN's band edge and HSE06's. Both limits lie beyond r²SCAN's own band edges, so such a state could pin the Fermi level sooner. A hole or an electron in a wide orbital that is made of a band's own states is taken to move with that band's edge from r²SCAN to HSE06. The formation energies above include that change, which is 0.75 eV for the Ir vacancy (+, spin 1), 0.50 eV for interstitial P (3+), 0.25 eV for interstitial P (2+, spin 1/2), 0.50 eV for the Ir vacancy (−), 0.25 eV for the Ir vacancy (2−, spin 1/2), 0.31 eV for the P vacancy (3−), 0.16 eV for the P vacancy (2−, spin 1/2), 0.47 eV for the P vacancy (4−, spin 1/2), 0.25 eV for the P₄ vacancy (2−, spin 1), 0.25 eV for the P₄ vacancy (−, spin 3/2), 0.25 eV for the P₄ vacancy (3−, spin 1/2), 0.16 eV for the P₄ vacancy (5−, spin 1/2), 0.16 eV for Ir on P (2−, spin 1), 0.62 eV for Ir on P (4−), 0.16 eV for Ir on P (−, spin 1/2) and 0.47 eV for Ir on P (3−, spin 1/2). Far inside a band, a charge state that wasn't calculated can form first. So may one that the defect doesn't hold at the band's edge. Such a limit can therefore be too hopeful, by up to about 1 eV.", "The remaining notes are on the crystal's structure and ground state.", "In r²SCAN, a gap as narrow as this crystal's is often half the real one, or less."]}, "run_times": {"this_property": ["Our DFT code, r²SCAN single point (16 atoms, 32 k-points): 8 s on 4 vCPUs (AMD EPYC).", "Our DFT code, HSE06 single point with band energies (16 atoms, 4×4×4 k-mesh, bands at 2 k-points): 63 s on 16 vCPUs (AMD EPYC).", "Our DFT code, r²SCAN single point with band energies (16 atoms, 5×5×5 k-mesh, bands at 4 k-points): 10 s on 4 vCPUs (AMD EPYC).", "Our DFT code, r²SCAN DFPT Γ-point phonons, permittivity and Born charges with their ground state (16 atoms, 6×6×6 k-mesh, further k-points of its own for the field's response): 79 s on 16 vCPUs (AMD EPYC).", "pydefect, finite-size charge corrections, 129 runs: 2 to 4 s each on 4 vCPUs, summing to 5.2 min.", "Its runs, timed or not, include those on the perfect crystal, and any on an element, but not those behind its hull of competing phases."]}}